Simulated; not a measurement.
{"formula": "Y2MgZr3N6", "space_group": "C2/m", "property": "orbital make-up of the electronic states", "method": {"name": "r²SCAN, with Löwdin's projections of the states", "program": "our DFT code", "known_error": "In our tests on 61 crystals, our DFT code and VASP agreed within 0.05 eV on a centre and 1 point on a share nine times in ten, but another choice of orbitals often changes a share by 10 to 60% of itself, and typically moves a centre by 0.1 eV, or by 0.3 for an early metal's d and 0.7 for a metal's p."}, "notes": ["Our DFT code projects the states on free atoms' orbitals, made orthogonal by Löwdin's method, and our own script averages over energy, so counts and shares are approximate.", "A shell's centre is the mean energy of the middle 80% of its filled states, over all its element's atoms, and its marks are the means around their 10% and 90% points. Its count includes its share of the bonds, so a formally empty shell has one too.", "What a shell has below the lowest energy that is counted, as in the 2s bands of N, O and F, is left out, so its count can be short.", "Energies are from the Fermi level, and states are counted down to −12 eV. A shell may have gaps between its marks, so its centre is a mean and needn't be a level. Weight in a distant band can pull a mark far out, and the centre too.", "Densities of states are of both spins, and are converged to about 5%, except beside narrow peaks and in dips. Those at the Fermi level are averaged over about 0.1 eV, so beside a steep edge they take in its tail.", "The rest of the states lies in shells that aren't named, such as most elements' outer s, or in no orbital, as between the atoms. Most metals' empty p shells aren't projected on, so their neighbours' counts and shares take in part of that weight.", "The d shell of Y is wide enough to take in part of the neighbours' states, so its weight in the filled states and at the Fermi level can be too high."], "structure": {"cell": {"a": 14.396, "b": 3.287, "c": 6.621, "beta": 103.89}, "sites": [["Y", "4i", 0.3359, 0, 0.6723], ["Mg", "2a", 0, 0, 0], ["Zr", "2c", 0, 0, 0.5], ["Zr", "4i", 0.3371, 0, 0.1665], ["N", "4i", 0.1617, 0, 0.5935], ["N", "4i", 0.1671, 0, 0.0693], ["N", "4i", 0.4954, 0, 0.254]], "relaxed_in": "r²SCAN", "starting_structure": "a calculated one from the Alexandria database"}, "values": {"filled_shells": {"Y 4d": {"electrons_per_atom": 1.6, "centre_eV": -4.01, "lower_mark_eV": -6.0, "upper_mark_eV": -0.7}, "Zr 4d": {"electrons_per_atom": 2.2, "centre_eV": -4.37, "lower_mark_eV": -6.1, "upper_mark_eV": -1.0}, "N 2p": {"electrons_per_atom": 4.2, "centre_eV": -4.31, "lower_mark_eV": -5.8, "upper_mark_eV": -2.9}}, "states_at_the_fermi_level_per_eV_per_atom": 0.2, "mean_states_per_eV_per_atom_in_ranges_from_the_fermi_level": {"−1.5 to 0 eV": 0.11, "−0.3 to 0 eV": 0.19, "0 to 0.3 eV": 0.22, "0 to 1.5 eV": 0.29}, "shares_at_the_fermi_level_percent": {"Zr 4d": 52, "Y 4d": 25, "N 2p": 19, "the rest": 4}, "states_at_the_fermi_level_per_eV_per_atom_of_its_element": {"Y 4d": 0.3, "Zr 4d": 0.42, "N 2p": 0.077}}, "ground_state": {"method": "r²SCAN", "program": "our DFT code", "energy_above_hull_meV_per_atom": 33, "magnetic_order": "none"}, "notes_on_the_results": {"notes": ["Within 1.5 eV of the Fermi level the density of states, per eV and atom and averaged over about 0.1 eV, is highest (0.39) at +1.05 eV. Within 1.5 eV of the Fermi level it is lowest (0.031) at the lower end of that range."]}, "run_times": {"this_property": ["Our DFT code, r²SCAN single point with density of states (12 atoms, 726 k-points, 4,410-point k-mesh for the density of states): 67 s on 16 vCPUs (AMD EPYC)."]}}